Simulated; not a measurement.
{"material": "Au(111) on MgB₂(10−11) (aluminium diboride structure)", "family": "metal films on ceramics with which they would react", "design": {"metal": "Au(111)", "substrate": "MgB2(10-11)"}, "interface": "Au(111) on MgB₂(10−11) (aluminium diboride structure)", "metal_structure": "fcc", "model": "A clean film on a clean face, at 0 K. It is strained to a common cell with at least six of its atoms to a layer, and never to a smaller one or a multiple of that, even where the two lattices match, so it usually meets the face at many different sites. The work of adhesion is the work to part them, or twice the metal's surface energy if that is less. The contact angle follows from it by the Young–Dupré equation.", "method": "r²SCAN+rVV10 with PAW at 450 eV, in the DFT code. The learned potential PET-MAD searched for the face's reconstruction and the film's placing, and DFT relaxed the lowest that it found, with the ceramic's lower half held and the film's outer layers rigid. There is no dipole correction. Each material's crystal and surface energy, and an insulator's band edges, were calculated once beforehand, and aren't among this design's timed runs.", "check_against_measurements": {"summary": "This method failed its check. On 45 pairs that would react, changes in the work of adhesion were 1.3 J/m² from those of liquid drops, mostly read at second hand, where 0.45 was allowed and predicting none gives 0.94. Under half of the large changes had the right sign. The drops' works were divided by 0.78, for temperature. A real drop lies on the products of its reaction, while this film lies on the unreacted crystal. The angle was not scored, and the height and any barrier are unchecked.", "properties": {}}, "work_of_adhesion_J_per_m2": 2.19, "work_to_part_J_per_m2": 2.19, "work_to_part_before_sides_relax_J_per_m2": 2.62, "work_to_part_by_PET_MAD_J_per_m2": 1.75, "given_back_as_sides_relax_J_per_m2": {"film": 0.12, "ceramic": 0.3}, "contact_angle_degrees": 38, "metal_surface_energy_J_per_m2": 1.22, "ceramic_surface_energy_mean_of_both_faces_J_per_m2": 2.13, "first_layer_above_highest_ceramic_atom_angstrom": 2.06, "first_layer_to_nearest_ceramic_atom": {"Au–B": {"least_angstrom": 2.21, "mean_angstrom": 2.57, "film_atoms": 9, "film_atoms_near_the_least": 6, "near_means_within_angstrom": 0.35}, "Au–Mg": {"least_angstrom": 2.65, "mean_angstrom": 2.84, "film_atoms": 9, "film_atoms_near_the_least": 6, "near_means_within_angstrom": 0.35}}, "in_the_top_angstrom_of_a_cell_of_the_bare_face": "2 B and 1 Mg", "area_angstrom2": 67.4, "film_principal_strains": [0.0181, 0.011], "angle_as_laid_between_film_shortest_in_plane_bond_and_face_shortest_repeat_degrees": 29.8, "k_mesh": [3, 3, 1], "crystals": ["MgB₂ is indexed in P6/mmm, with a = 3.067 Å, c = 3.504 Å, as DFT relaxed it. It started from the Crystallography Open Database's entry 1000026, which PET-MAD relaxed first."], "structure_relaxed_by_PET_MAD": {"cell_angstrom": [[-8.303, 2.896, 0.0], [-6.677, -5.793, 0.0], [0.0, 0.0, 27.124]], "elements": ["B", "B", "B", "B", "B", "Mg", "Mg", "Mg", "Mg", "Mg", "B", "B", "B", "B", "B", "B", "B", "B", "B", "B", "Mg", "Mg", "Mg", "Mg", "Mg", "B", "B", "B", "B", "B", "B", "B", "B", "B", "B", "Mg", "Mg", "Mg", "Mg", "Mg", "B", "B", "B", "B", "B", "B", "B", "B", "B", "B", "Mg", "Mg", "Mg", "Mg", "Mg", "B", "B", "B", "B", "B", "Au", "Au", "Au", "Au", "Au", "Au", "Au", "Au", "Au", "Au", "Au", "Au", "Au", "Au", "Au", "Au", "Au", "Au", "Au", "Au", "Au", "Au", "Au", "Au", "Au", "Au", "Au", "Au", "Au", "Au", "Au", "Au", "Au", "Au", "Au", "Au"], "positions_angstrom": [[-8.395, -0.322, 5.5], [-4.749, -3.219, 5.5], [-9.406, -3.219, 5.5], [-7.385, 2.574, 5.5], [-3.739, -0.322, 5.5], [-6.136, -1.11, 5.688], [-10.792, -1.11, 5.688], [-7.146, -4.006, 5.688], [-5.125, 1.786, 5.688], [-1.479, -1.11, 5.688], [-8.489, -1.913, 5.85], [-13.145, -1.913, 5.85], [-2.822, 0.983, 5.85], [-7.478, 0.983, 5.85], [-3.832, -1.913, 5.85], [-7.519, -2.251, 7.472], [-12.176, -2.251, 7.472], [-1.852, 0.645, 7.472], [-6.509, 0.645, 7.472], [-2.863, -2.251, 7.472], [-8.894, -0.146, 7.854], [-5.248, -3.043, 7.854], [-9.905, -3.043, 7.854], [-7.884, 2.75, 7.854], [-4.238, -0.146, 7.854], [-6.59, -0.95, 8.158], [-11.247, -0.95, 8.158], [-7.6, -3.846, 8.158], [-5.58, 1.946, 8.158], [-1.933, -0.95, 8.158], [-5.574, -1.302, 9.587], [-10.226, -1.309, 9.602], [-6.594, -4.199, 9.591], [-4.556, 1.591, 9.602], [-9.224, 1.589, 9.587], [-7.901, -2.119, 9.927], [-12.558, -2.116, 9.9], [-2.234, 0.777, 9.924], [-6.884, 0.778, 9.91], [-3.238, -2.12, 9.913], [-9.225, -0.033, 10.272], [-5.592, -2.921, 10.275], [-10.242, -2.926, 10.312], [-8.235, 2.864, 10.275], [-4.568, -0.034, 10.278], [-8.212, -0.378, 11.696], [-4.566, -3.296, 11.682], [-9.18, -3.302, 11.778], [-13.874, -3.274, 11.68], [-3.559, -0.396, 11.711], [-5.871, -1.158, 12.072], [-10.575, -1.208, 12.071], [-6.909, -4.092, 12.055], [-4.891, 1.735, 12.06], [-1.25, -1.234, 12.092], [-8.275, -1.949, 12.389], [-12.978, -1.974, 12.322], [-2.629, 0.876, 12.395], [-7.324, 0.95, 12.287], [-3.684, -1.993, 12.305], [-7.166, -1.574, 14.402], [-4.942, 0.553, 14.491], [-9.525, -3.051, 14.221], [-4.284, -2.172, 14.469], [-1.982, 0.01, 14.405], [-6.4, -4.225, 14.703], [-9.964, -0.092, 14.459], [-7.596, 1.399, 14.45], [-12.154, -2.29, 14.35], [-8.76, -1.574, 16.809], [-6.517, 0.303, 16.896], [-10.92, -3.488, 16.772], [-5.916, -2.505, 16.912], [-3.695, -0.589, 16.874], [-8.188, -4.434, 16.922], [-11.491, -0.625, 16.889], [-9.263, 1.366, 16.846], [-13.66, -2.617, 16.934], [-10.367, -1.899, 19.257], [-8.141, 0.032, 19.257], [-5.916, 1.963, 19.257], [-7.599, -2.864, 19.257], [-5.374, -0.934, 19.257], [-3.148, 0.997, 19.257], [-4.832, -3.83, 19.257], [-2.606, -1.899, 19.257], [-0.38, 0.032, 19.257], [-7.038, -1.255, 21.624], [-4.812, 0.676, 21.624], [-9.264, -3.186, 21.624], [-4.27, -2.221, 21.624], [-2.045, -0.29, 21.624], [-6.496, -4.152, 21.624], [-9.806, -0.29, 21.624], [-7.58, 1.641, 21.624], [-12.032, -2.221, 21.624]]}, "structure_relaxed_by_DFT": {"cell_angstrom": [[-8.303, 2.896, 0.0], [-6.677, -5.793, 0.0], [0.0, 0.0, 27.124]], "elements": ["B", "B", "B", "B", "B", "Mg", "Mg", "Mg", "Mg", "Mg", "B", "B", "B", "B", "B", "B", "B", "B", "B", "B", "Mg", "Mg", "Mg", "Mg", "Mg", "B", "B", "B", "B", "B", "B", "B", "B", "B", "B", "Mg", "Mg", "Mg", "Mg", "Mg", "B", "B", "B", "B", "B", "B", "B", "B", "B", "B", "Mg", "Mg", "Mg", "Mg", "Mg", "B", "B", "B", "B", "B", "Au", "Au", "Au", "Au", "Au", "Au", "Au", "Au", "Au", "Au", "Au", "Au", "Au", "Au", "Au", "Au", "Au", "Au", "Au", "Au", "Au", "Au", "Au", "Au", "Au", "Au", "Au", "Au", "Au", "Au", "Au", "Au", "Au", "Au", "Au", "Au"], "positions_angstrom": [[-8.395, -0.322, 5.5], [-4.749, -3.219, 5.5], [-9.406, -3.219, 5.5], [-7.385, 2.574, 5.5], [-3.739, -0.322, 5.5], [-6.136, -1.11, 5.688], [-10.792, -1.11, 5.688], [-7.146, -4.006, 5.688], [-5.125, 1.786, 5.688], [-1.479, -1.11, 5.688], [-8.489, -1.913, 5.85], [-13.145, -1.913, 5.85], [-2.822, 0.983, 5.85], [-7.478, 0.983, 5.85], [-3.832, -1.913, 5.85], [-7.519, -2.251, 7.472], [-12.176, -2.251, 7.472], [-1.852, 0.645, 7.472], [-6.509, 0.645, 7.472], [-2.863, -2.251, 7.472], [-8.894, -0.146, 7.854], [-5.248, -3.043, 7.854], [-9.905, -3.043, 7.854], [-7.884, 2.75, 7.854], [-4.238, -0.146, 7.854], [-6.59, -0.95, 8.158], [-11.247, -0.95, 8.158], [-7.6, -3.846, 8.158], [-5.58, 1.946, 8.158], [-1.933, -0.95, 8.158], [-5.571, -1.301, 9.598], [-10.221, -1.313, 9.623], [-6.586, -4.201, 9.605], [-4.55, 1.593, 9.623], [-9.221, 1.587, 9.602], [-7.903, -2.119, 9.95], [-12.555, -2.117, 9.92], [-2.234, 0.781, 9.947], [-6.886, 0.781, 9.924], [-3.241, -2.121, 9.925], [-9.24, -0.027, 10.276], [-5.602, -2.914, 10.274], [-10.251, -2.919, 10.323], [-8.244, 2.868, 10.278], [-4.583, -0.023, 10.276], [-8.233, -0.372, 11.738], [-4.577, -3.286, 11.702], [-9.188, -3.294, 11.809], [-13.883, -3.266, 11.712], [-3.578, -0.382, 11.74], [-5.884, -1.144, 12.101], [-10.596, -1.203, 12.136], [-6.928, -4.083, 12.108], [-4.906, 1.751, 12.125], [-1.272, -1.23, 12.13], [-8.272, -1.954, 12.402], [-12.98, -1.966, 12.334], [-2.621, 0.884, 12.396], [-7.339, 0.954, 12.288], [-3.701, -1.978, 12.291], [-7.129, -1.564, 14.402], [-4.908, 0.5, 14.527], [-9.487, -3.08, 14.299], [-4.17, -2.195, 14.462], [-1.953, 0.008, 14.406], [-6.365, -4.211, 14.72], [-9.835, -0.121, 14.529], [-7.526, 1.458, 14.449], [-12.105, -2.248, 14.346], [-8.755, -1.574, 16.793], [-6.521, 0.278, 16.855], [-10.911, -3.515, 16.759], [-5.892, -2.507, 16.881], [-3.673, -0.607, 16.845], [-8.184, -4.425, 16.881], [-11.494, -0.648, 16.85], [-9.245, 1.386, 16.833], [-13.636, -2.643, 16.887], [-10.376, -1.907, 19.171], [-8.151, 0.024, 19.171], [-5.925, 1.955, 19.171], [-7.609, -2.872, 19.171], [-5.383, -0.942, 19.171], [-3.157, 0.989, 19.171], [-4.841, -3.838, 19.171], [-2.615, -1.907, 19.171], [-0.39, 0.024, 19.171], [-7.048, -1.263, 21.538], [-4.822, 0.668, 21.538], [-9.273, -3.194, 21.538], [-4.28, -2.229, 21.538], [-2.054, -0.298, 21.538], [-6.506, -4.16, 21.538], [-9.815, -0.298, 21.538], [-7.589, 1.633, 21.538], [-12.041, -2.229, 21.538]]}, "notes_on_the_results": {"warnings": ["By PET-MAD's energies of known phases, these two would react, by 0.19 eV an atom. This is their contact before any new phase has grown."]}, "run_times": ["search of a film's placings with PET-MAD (96 atoms): 85 s on 16 vCPUs (AMD EPYC).", "r²SCAN+rVV10 relaxation of a slab, 5 runs (36 to 96 atoms): 50 to 189 s each on 16 vCPUs (Intel Xeon)."]}